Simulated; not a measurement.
{"material": "amorphous SiO₂/largely crystalline HfO₂ with an oxide layer of 75% Sr and 25% Te", "family": "dipole layers between amorphous silica and largely crystalline hafnia", "design": {"dopant": "Te", "codopant": "Sr", "share": 75}, "added_cations_1e14_per_cm2": {"Sr": 5.44, "Te": 1.81}, "method": "Learned potentials made this structure. NEP89 quenched the two films, and PET-MAD relaxed them, and then, with every mass set to 25 u, melted the middle of the stack at 5000 K, held it at 3200 K for 4.5 ps, cooled it to 1400 K in 9 ps and then to 100 K, and relaxed it. r²SCAN at 500 eV (PAW, Γ point, dipole correction) then relaxed it for up to 12 steps, towards 0.12 eV/Å. Atoms tagged 0 stayed where the potentials put them, and those tagged 2 moved as one body. The undoped stacks' and crystalline oxides' values were calculated beforehand in the DFT code, with the same PAW files. A threshold shift is the vacuum step of a blank, which is the same stack with a layer of HfO₂, less this stack's.", "check_against_measurements": "This method missed its check: for six elements, differences between mean shifts were 0.32 V off, where 0.25 was allowed and predicting no change gives 0.44. That supports a large change's direction, and not its size. The other quantities are unchecked. Measured with Sr alone, in other stacks: the most negative of five caps of unknown dose (Kirsch et al., Applied Physics Letters, 2008), whose shifts were 0.25 to 0.6 V in size (Sivasubramani et al., VLSI Symposium 2007). No measured shift was compared for Te.", "limits": "There is no silicon channel, gate metal or fixed charge, and the layer was put at the interface by hand. The potentials have no explicit long-range electrostatics. PET-MAD's energies favour large dipoles more than r²SCAN's do, so it probably exaggerates differences between layers. The slab's free faces can set its gap. The melt's height is fixed by an assumed volume for each oxide, which the added thickness mostly repeats.", "note": "This is one small glass. Its step scatters from glass to glass by 0.6 to 1.2 V, depending on the layer, so only the mean of many is a prediction. A state's shares are as the DFT code divides it among the atoms, and another division would give other shares.", "zero_of_the_shifts": "The blank only adds HfO₂ to HfO₂, which should shift nothing, yet its vacuum step lies 0.26 ± 0.05 V from that of the stack with no layer, for an unknown cause. So the zero of these shifts is unsure by about that much, and those from the blank were mostly more negative than the measured ones.", "threshold_shift_of_all_cells_V": {"mean": -1.175, "standard_error": 0.09, "cells": 128, "mean_from_the_stack_with_no_layer": -0.911}, "r2SCAN": {"vacuum_step_hafnia_less_silica_eV": 2.097, "slab_gap_eV": 2.003, "highest_filled_state_shares": {"O": 0.95, "Si": 0.0, "Hf": 0.05, "Te": 0.0, "Sr": 0.0}, "lowest_empty_state_shares": {"O": 0.47, "Si": 0.01, "Hf": 0.06, "Te": 0.43, "Sr": 0.03}, "threshold_shift_V": -3.462, "largest_force_left_eV_per_angstrom": 0.115, "dopants": {"Sr": {"effective_coordination_number": 5.78, "oxygen_bond_angstrom": 2.513, "share_of_its_oxygens_on_Si": 0.39, "share_of_its_oxygens_on_Hf": 0.57}, "Te": {"effective_coordination_number": 3.19, "oxygen_bond_angstrom": 1.909, "share_of_its_oxygens_on_Si": 0.25, "share_of_its_oxygens_on_Hf": 0.5}}, "Si_O_Si_bridges": 44, "oxygens_on_one_Si": 8, "O_O_bonds": 0}, "structure_from_the_learned_potentials": {"cell_angstrom": [10.5, 10.5, 30.0], "elements": "O O O O O Si Si O Si Si Si Si O O O O O O Si O O O Si O Si Si O Si Si O O O O O O Si O O O O Si O O O O Si Si Si O O O Si Si Si O O O O O O O Si O O O Si O O Si Si O O Hf O O O Hf Hf O O O O Hf O O Hf O O Hf O Hf O O O Hf O O O O O Hf Hf O O O O O O O Hf O O O O O O O Hf Hf Hf Hf O O O O O Hf O O Hf Hf O O Hf Hf O O Hf Hf O Hf Hf O O Te O O Te O O O Sr Sr O Sr O Sr Sr O Sr O O", "tags": "000111011101001011000011101100111010001100010100101011000010011110001111122112112121112111222211122221122222211211121122211122222212112112111221111111111111111111", "positions_angstrom": [[0.65, 7.372, 8.937], [7.923, 1.244, 9.166], [8.606, 9.774, 6.153], [7.749, 10.285, 15.402], [4.665, 9.597, 12.303], [7.441, 6.92, 10.35], [7.054, 9.508, 6.596], [7.284, 5.59, 11.29], [8.186, 2.784, 9.541], [6.256, 4.307, 11.322], [3.577, 5.791, 7.528], [5.671, 8.323, 12.407], [9.646, 9.429, 8.461], [1.666, 3.479, 5.601], [8.969, 7.496, 10.365], [0.365, 2.667, 7.699], [10.145, 1.886, 13.346], [2.515, 4.78, 11.46], [6.63, 6.561, 7.331], [2.725, 1.775, 7.222], [2.504, 6.864, 6.929], [7.392, 6.573, 8.776], [2.199, 1.564, 10.302], [1.219, 2.155, 11.421], [5.619, 2.228, 13.479], [6.426, 0.661, 8.903], [5.631, 0.453, 10.271], [10.321, 2.802, 11.98], [10.016, 9.482, 6.892], [9.395, 3.806, 5.828], [9.408, 2.828, 10.608], [10.45, 4.279, 12.535], [4.555, 1.792, 12.326], [0.58, 0.2, 6.71], [6.744, 8.842, 13.512], [1.262, 1.297, 7.712], [8.175, 3.65, 8.141], [7.003, 2.709, 5.902], [6.887, 3.158, 10.418], [4.912, 4.711, 10.537], [0.353, 3.848, 6.552], [1.536, 0.612, 9.141], [5.041, 6.431, 7.62], [3.048, 0.365, 10.93], [3.737, 4.37, 6.782], [10.174, 9.25, 12.542], [5.783, 1.675, 6.211], [3.136, 2.977, 6.217], [6.829, 1.147, 13.382], [4.432, 2.27, 5.484], [0.892, 10.023, 13.337], [7.929, 3.869, 6.555], [3.348, 4.414, 10.187], [7.574, 10.238, 13.83], [6.676, 9.743, 8.168], [6.801, 7.912, 6.426], [5.627, 1.62, 7.846], [6.175, 0.134, 5.769], [6.399, 7.992, 10.978], [0.434, 5.36, 7.169], [0.163, 8.031, 6.476], [10.081, 8.453, 9.644], [8.832, 10.105, 12.787], [6.068, 3.734, 12.872], [0.186, 9.188, 10.958], [0.928, 6.899, 7.382], [2.892, 5.455, 8.959], [7.207, 5.324, 6.444], [4.542, 0.445, 11.437], [0.595, 0.892, 14.298], [3.089, 2.832, 9.762], [9.908, 7.692, 12.916], [8.554, 7.075, 20.07], [1.541, 0.156, 22.503], [10.286, 8.261, 24.513], [8.92, 8.912, 19.737], [6.609, 4.485, 17.868], [3.289, 1.572, 22.986], [2.585, 7.799, 16.842], [0.225, 8.049, 15.475], [6.79, 0.202, 24.458], [3.373, 6.742, 20.712], [10.287, 6.821, 22.99], [7.105, 6.235, 18.783], [1.905, 0.595, 17.69], [8.563, 0.333, 20.227], [5.037, 7.935, 22.699], [1.153, 5.288, 16.074], [3.159, 5.961, 16.733], [10.376, 0.497, 15.626], [5.038, 9.408, 24.088], [8.549, 5.407, 22.504], [3.288, 0.203, 24.459], [8.535, 7.933, 22.702], [3.428, 1.51, 16.221], [3.733, 10.033, 15.929], [6.686, 2.501, 17.687], [6.784, 8.261, 24.516], [5.038, 2.686, 22.696], [6.789, 5.451, 24.458], [5.038, 4.158, 24.087], [1.518, 7.055, 19.999], [5.262, 3.608, 19.428], [10.291, 5.452, 24.463], [3.288, 5.453, 24.461], [3.289, 8.263, 24.514], [8.549, 0.155, 22.504], [1.54, 5.405, 22.504], [10.29, 0.201, 24.461], [0.982, 1.557, 19.327], [10.027, 6.708, 18.483], [8.538, 2.684, 22.701], [4.554, 5.644, 18.202], [4.996, 7.258, 15.893], [3.856, 5.256, 14.876], [1.537, 7.934, 22.703], [3.251, 3.353, 17.222], [3.295, 3.855, 19.108], [3.286, 6.823, 22.988], [6.786, 6.822, 22.99], [1.538, 9.408, 24.089], [8.694, 4.3, 17.403], [2.841, 2.195, 20.045], [1.668, 8.842, 19.228], [5.043, 0.159, 22.503], [10.29, 3.011, 24.511], [8.538, 9.407, 24.088], [6.786, 3.012, 24.512], [1.541, 2.684, 22.699], [1.54, 4.157, 24.088], [0.023, 4.957, 17.727], [3.29, 3.012, 24.513], [6.736, 7.293, 20.928], [5.829, 1.545, 19.164], [6.787, 1.574, 22.988], [10.25, 1.361, 20.877], [9.711, 0.83, 18.539], [8.542, 4.157, 24.088], [5.173, 6.916, 19.77], [1.565, 6.426, 13.624], [3.13, 9.454, 17.911], [10.29, 1.57, 22.987], [5.039, 5.408, 22.502], [4.452, 0.67, 17.985], [5.624, 5.977, 14.65], [4.73, 8.527, 18.803], [4.724, 7.184, 13.013], [10.426, 6.525, 14.531], [0.73, 3.372, 18.699], [7.144, 0.104, 18.682], [4.847, 2.236, 14.887], [8.643, 1.801, 16.604], [2.266, 3.945, 13.644], [10.327, 6.682, 20.928], [0.653, 6.118, 11.272], [6.978, 1.498, 20.815], [10.262, 9.227, 17.458], [6.143, 9.343, 16.865], [2.02, 5.593, 18.644], [2.862, 8.517, 14.282], [6.238, 4.745, 15.992], [2.03, 1.626, 14.663]]}, "structure_after_r2SCAN": {"cell_angstrom": [10.5, 10.5, 30.0], "elements": "O O O O O Si Si O Si Si Si Si O O O O O O Si O O O Si O Si Si O Si Si O O O O O O Si O O O O Si O O O O Si Si Si O O O Si Si Si O O O O O O O Si O O O Si O O Si Si O O Hf O O O Hf Hf O O O O Hf O O Hf O O Hf O Hf O O O Hf O O O O O Hf Hf O O O O O O O Hf O O O O O O O Hf Hf Hf Hf O O O O O Hf O O Hf Hf O O Hf Hf O O Hf Hf O Hf Hf O O Te O O Te O O O Sr Sr O Sr O Sr Sr O Sr O O", "tags": "000111011101001011000011101100111010001100010100101011000010011110001111122112112121112111222211122221122222211211121122211122222212112112111221111111111111111111", "positions_angstrom": [[0.65, 7.372, 8.937], [7.923, 1.244, 9.166], [8.606, 9.774, 6.153], [8.023, 10.551, 15.193], [4.756, 9.671, 12.333], [7.481, 6.996, 10.332], [7.054, 9.508, 6.596], [7.305, 5.676, 11.258], [8.245, 2.777, 9.556], [6.311, 4.381, 11.254], [3.577, 5.791, 7.528], [5.833, 8.445, 12.375], [9.646, 9.429, 8.461], [1.666, 3.479, 5.601], [9.007, 7.559, 10.387], [0.365, 2.667, 7.699], [10.397, 2.027, 13.401], [2.65, 4.755, 11.477], [6.63, 6.561, 7.331], [2.725, 1.775, 7.222], [2.504, 6.864, 6.929], [7.392, 6.573, 8.776], [2.255, 1.576, 10.272], [1.287, 2.201, 11.36], [5.793, 2.312, 13.378], [6.426, 0.661, 8.903], [5.652, 0.473, 10.268], [10.443, 2.888, 11.978], [10.016, 9.482, 6.892], [9.395, 3.806, 5.828], [9.477, 2.823, 10.607], [10.542, 4.391, 12.45], [4.632, 1.867, 12.307], [0.58, 0.2, 6.71], [6.985, 9.02, 13.354], [1.262, 1.297, 7.712], [8.175, 3.65, 8.141], [7.003, 2.709, 5.902], [6.96, 3.197, 10.414], [4.989, 4.731, 10.401], [0.353, 3.848, 6.552], [1.536, 0.612, 9.141], [5.041, 6.431, 7.62], [3.11, 0.392, 10.91], [3.737, 4.37, 6.782], [10.425, 9.36, 12.519], [5.783, 1.675, 6.211], [3.136, 2.977, 6.217], [7.012, 1.271, 13.1], [4.432, 2.27, 5.484], [1.158, 10.171, 13.24], [7.929, 3.869, 6.555], [3.414, 4.403, 10.163], [7.81, 10.427, 13.64], [6.676, 9.743, 8.168], [6.801, 7.912, 6.426], [5.627, 1.62, 7.846], [6.175, 0.134, 5.769], [6.454, 8.111, 10.889], [0.434, 5.36, 7.169], [0.163, 8.031, 6.476], [10.129, 8.479, 9.656], [9.088, 10.254, 12.625], [6.132, 3.841, 12.793], [0.361, 9.178, 10.911], [0.928, 6.899, 7.382], [2.892, 5.455, 8.959], [7.207, 5.324, 6.444], [4.588, 0.503, 11.459], [0.899, 0.997, 14.277], [3.148, 2.835, 9.7], [10.183, 7.836, 12.998], [9.092, 7.238, 20.037], [2.104, 0.438, 22.409], [10.848, 8.543, 24.419], [9.43, 9.089, 19.668], [7.084, 4.615, 17.834], [3.851, 1.855, 22.892], [3.058, 7.91, 16.842], [0.763, 8.21, 15.459], [7.353, 0.485, 24.364], [3.944, 6.946, 20.663], [10.849, 7.103, 22.895], [7.617, 6.311, 18.822], [2.4, 0.738, 17.636], [9.092, 0.526, 20.17], [5.6, 8.218, 22.605], [1.521, 5.403, 16.04], [3.669, 6.082, 16.759], [10.722, 0.514, 15.597], [5.601, 9.691, 23.994], [9.112, 5.69, 22.41], [3.85, 0.486, 24.365], [9.097, 8.216, 22.608], [3.792, 1.611, 16.241], [4.146, 10.15, 15.88], [7.047, 2.653, 17.535], [7.347, 8.544, 24.422], [5.6, 2.969, 22.602], [7.352, 5.734, 24.364], [5.601, 4.441, 23.992], [2.099, 7.223, 20.001], [5.761, 3.744, 19.369], [10.853, 5.734, 24.369], [3.851, 5.736, 24.367], [3.851, 8.546, 24.42], [9.112, 0.438, 22.41], [2.103, 5.688, 22.41], [10.853, 0.484, 24.367], [1.539, 1.685, 19.352], [10.479, 6.833, 18.394], [9.101, 2.967, 22.607], [5.08, 5.782, 18.156], [5.459, 7.382, 15.828], [4.288, 5.33, 14.889], [2.1, 8.216, 22.608], [3.717, 3.514, 17.187], [3.777, 3.984, 19.096], [3.849, 7.106, 22.894], [7.348, 7.105, 22.895], [2.101, 9.691, 23.994], [9.207, 4.341, 17.48], [3.464, 2.262, 19.984], [2.203, 9.013, 19.218], [5.605, 0.442, 22.409], [10.853, 3.294, 24.416], [9.101, 9.69, 23.994], [7.349, 3.295, 24.418], [2.104, 2.966, 22.605], [2.103, 4.44, 23.994], [0.506, 5.052, 17.776], [3.853, 3.294, 24.419], [7.282, 7.614, 20.839], [6.316, 1.697, 19.091], [7.35, 1.857, 22.894], [10.744, 1.61, 20.811], [10.289, 0.989, 18.508], [9.104, 4.44, 23.994], [5.746, 7.066, 19.754], [1.847, 6.497, 13.591], [3.651, 9.572, 17.891], [10.852, 1.853, 22.892], [5.602, 5.691, 22.408], [4.95, 0.78, 17.896], [6.026, 6.079, 14.602], [5.266, 8.64, 18.716], [4.981, 7.264, 13.008], [10.806, 6.667, 14.635], [1.372, 3.535, 18.781], [7.687, 0.318, 18.548], [5.16, 2.325, 14.831], [9.058, 1.874, 16.633], [2.54, 4.077, 13.744], [10.882, 6.922, 20.846], [0.878, 6.244, 11.336], [7.529, 1.728, 20.691], [10.792, 9.351, 17.504], [6.617, 9.506, 16.775], [2.533, 5.757, 18.617], [3.158, 8.621, 14.344], [6.816, 4.968, 15.93], [2.328, 1.735, 14.646]]}, "run_times": ["melt and quench of 2 cells with the learned potential PET-MAD, 64 runs (162 atoms): 2,706 to 5,179 s each on 4 vCPUs (AMD EPYC, Intel Xeon).", "r²SCAN relaxation, 128 runs (162 atoms): 121 to 1,333 s each on 16 vCPUs (AMD EPYC, Intel Xeon).", "HSE06 single point, 4 runs (162 atoms): 609 to 1,243 s each on 16 vCPUs (AMD EPYC, Intel Xeon)."]}